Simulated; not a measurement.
{"formula": "Bi12SiO20", "space_group": "I23", "property": "the gap and the moments in a hybrid functional", "method": {"name": "a hybrid functional, starting from the crystal as relaxed in r²SCAN", "program": "dft", "settings": {"hybrid": "PBE0"}, "run_in": "PBE0", "as_run": ["The DFT code calculated the crystal as relaxed in r²SCAN, with no atom moved, in PBE0, which has 25% exact exchange at every range, with the rest of exchange and correlation from PBE."], "in_general": "Bands and any moments are made self-consistent in the hybrid from the ground state's magnetic order, with atoms held and without spin–orbit coupling. The less a crystal screens, the more exact exchange it needs. In our tests against 125 nonmagnetic solids' measured gaps, HSE06 was mostly nearer where PBE0 gave under 5 eV, which averaged 0.5 too wide. PBE0 was nearer above. Beyond 6.5 eV both fell short. The DFT code gives the levels and the moments, and our own scripts find the band edges among them.", "caveats": ["Spin–orbit coupling, which is left out, may narrow this gap. In our tests on 266 insulators with bismuth, pooled over methods from PBE and r²SCAN to hybrids and G₀W₀, it took 0.45 eV off the gap in the median, and up to 1.7."]}, "notes": ["The DFT code calculated the crystal as relaxed in r²SCAN, with no atom moved, in PBE0, which has 25% exact exchange at every range, with the rest of exchange and correlation from PBE."], "structure": {"cell": {"a": 10.147}, "sites": [["Bi", "24f", 0.0162, 0.1759, 0.3178], ["Si", "2a", 0, 0, 0], ["O", "8c", 0.1972, 0.1972, 0.1972], ["O", "8c", 0.4061, 0.4061, 0.4061], ["O", "24f", 0.0136, 0.3667, 0.7503]], "relaxed_in": "r²SCAN", "starting_structure": "a measured one from the Crystallography Open Database"}, "values": {"band_gap_by_PBE0_in_eV": 4.31}, "notes_on_the_results": {"notes": ["Band gap (PBE0): 4.31 eV, indirect, from Γ to H. The least direct gap is 4.62 eV, at a point near k = (0.6, 0, 0). Spin–orbit coupling, which is left out, may narrow this gap. In our tests on 266 insulators with bismuth, pooled over methods from PBE and r²SCAN to hybrids and G₀W₀, it took 0.45 eV off the gap in the median, and up to 1.7. r²SCAN's own gap is 2.91 eV, and its least direct gap is 3.22 eV. Here k is in the reciprocal axes of the conventional cell."]}, "run_times": {"this_calculation": ["PBE0 single point with band energies (33 atoms, 3×3×3 k-mesh, bands at 4 k-points): 2.4 min on 16 vCPUs (AMD EPYC)."]}}